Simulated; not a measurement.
{"formula": "Au4In3Sn3", "space_group": "P3m1", "property": "relaxed structure and formation energy", "method": {"name": "r²SCAN", "program": "our DFT code", "known_error": "On alloys and other crystals with few anions or none in our tests, it missed measured formation enthalpies by 0.05 eV per atom and volumes by 1.5% on average. Its competing phases and elements may have used any of our builds. Put on one zero, their energies agreed within 0.13 meV per atom in nine of ten, but about one magnetic run in fifty ended in another state."}, "notes": ["A learned potential took the relaxation's first steps, and DFT finished it. No distortion of lower symmetry was looked for, except any that an order of spins or orbitals brings, so the crystal may be unstable against one.", "The values with spin–orbit coupling rest on a further run, with no atom moved. All the others leave it out. In our tests on six compounds, our DFT code and VASP differed by 0.01 eV per atom on average in the coupling's effect on the formation energy.", "The hull is built from a list of measured and predicted phases of these elements, in the same method. Most of those were relaxed by a learned potential and then loosely by DFT, which in a few left the potential's cell as it was.", "In our tests the cohesive energies of 22 transition metals missed by 0.4 eV per atom on average, and a compound carries its elements' errors in proportion.", "The states at the Fermi level are averaged over about 0.1 eV.", "A label such as Au1 counts that element's sites, in the structure's order.", "The formation energy is relative to fcc Au, tetragonal In and grey Sn.", "Our list of phases has no other structure of this formula, so none was compared.", "The relaxed crystal is itself among the listed phases, one from the Materials Project.", "r²SCAN puts grey tin, the reference for Sn, about 0.1 eV per atom too far below white tin, the metal (against the real difference in Mehl et al., arXiv:2010.07168). So a metal's formation energy can be about 0.1 eV too high for each Sn atom, as our fit to measured intermetallics also finds, with a wide scatter. That changes its energy above the hull only where elemental Sn is a competing phase."], "values": {"formation_energy_eV_per_atom": -0.2, "energy_above_hull_meV_per_atom": 10, "cohesive_energy_eV_per_atom": 3.27, "band_gap_eV": 0.0, "states_at_fermi_level_per_eV_per_atom": 0.33, "unenhanced_sommerfeld_coefficient_mJ_per_K2_per_mol_of_atoms": 0.77, "density_g_per_cm3": 10.47, "volume_Å3_per_atom": 23.61, "magnetic_order": "none", "formation_energy_with_spin_orbit_eV_per_atom": -0.212, "band_gap_with_spin_orbit_eV": 0.0, "states_at_fermi_level_with_spin_orbit_per_eV_per_atom": 0.33, "dimensions_of_bonding": 3, "is_polar": true, "nearest_neighbours_Å": {"Au–In": 2.78, "Au–Sn": 2.79}, "neighbours": {"Au1 and Au4": "4 In at 2.79 to 2.84 Å, 1 Au at 2.83 to 2.86 Å and 3 Sn at 2.93 to 2.96 Å", "Au2": "6 Sn (3 at 2.79 and 3 at 3.03 Å), 1 Au at 2.86 Å and 1 In at 2.87 Å", "Au3": "3 In at 2.78 Å, 1 Au at 2.83 Å and 4 Sn (1 at 2.83 and 3 at 2.98 Å)", "In1": "4 Au (3 at 2.78 and 1 at 2.87 Å) and 6 Sn (3 at 3.23 and 3 at 3.53 Å)", "In2 and In3": "4 Au at 2.79 to 2.84 Å, 3 In at 3.20 Å and 3 Sn at 3.49 to 3.52 Å", "Sn1": "4 Au (3 at 2.79 and 1 at 2.83 Å), 3 In at 3.23 Å and 3 Sn at 3.62 Å", "Sn2": "6 Au (3 at 2.93 and 3 at 3.03 Å), 3 In at 3.49 Å and 3 Sn at 3.62 Å", "Sn3": "6 Au (3 at 2.96 and 3 at 2.98 Å) and 6 In (3 at 3.52 and 3 at 3.53 Å)"}, "lowest_mixture_of_other_formulas": [{"formula": "Au2Sn3", "space_group": "Pnma", "share_of_atoms": 0.4, "formation_energy_eV_per_atom": -0.115, "structure_is_from": "our own calculations"}, {"formula": "AuIn2", "space_group": "Fm-3m", "share_of_atoms": 0.36, "formation_energy_eV_per_atom": -0.312, "structure_is_from": "the Materials Project"}, {"formula": "Au2InSn", "space_group": "P2_1/m", "share_of_atoms": 0.24, "formation_energy_eV_per_atom": -0.214, "structure_is_from": "Alexandria"}], "energy_above_that_mixture_meV_per_atom": 10}, "structure": {"cell": {"a": 4.526, "c": 13.309}, "sites": [["Au", "1a", 0, 0, 0], ["Au", "1a", 0, 0, 0.2146], ["Au", "1b", "1/3", "2/3", 0.5003], ["Au", "1b", "1/3", "2/3", 0.7129], ["In", "1a", 0, 0, 0.43], ["In", "1a", 0, 0, 0.7864], ["In", "1b", "1/3", "2/3", 0.9256], ["Sn", "1b", "1/3", "2/3", 0.2875], ["Sn", "1c", "2/3", "1/3", 0.0989], ["Sn", "1c", "2/3", "1/3", 0.6087]], "relaxed_in": "r²SCAN", "before_relaxation": {"source": "a calculated one from the Alexandria database", "space_group": "P3m1", "cell": {"a": 4.611, "c": 13.361}, "sites": [["Au", "1a", 0, 0, 0], ["Au", "1a", 0, 0, 0.2155], ["Au", "1b", "1/3", "2/3", 0.4996], ["Au", "1b", "1/3", "2/3", 0.7129], ["In", "1a", 0, 0, 0.4329], ["In", "1a", 0, 0, 0.7846], ["In", "1b", "1/3", "2/3", 0.9269], ["Sn", "1b", "1/3", "2/3", 0.2858], ["Sn", "1c", "2/3", "1/3", 0.1015], ["Sn", "1c", "2/3", "1/3", 0.6099]]}}, "notes_on_the_results": {"notes": ["No lower state came from starting with parallel or opposed spins."]}, "run_times": {"relaxation_and_ground_state": ["The learned potential PET-MAD, first guess at the structure, which DFT may not use (10 atoms): 20 s on 4 vCPUs (AMD EPYC).", "Our DFT code, r²SCAN single point, 10 runs (10 atoms): from 11 s (144 k-points, light settings) to 33 s (484 k-points) on 4 vCPUs (AMD EPYC), summing to 3.3 min.", "Our DFT code, r²SCAN single point, 2 runs (20 atoms, spin-polarised, light settings): 24 s (128 k-points) and 30 s (72 k-points) on 16 vCPUs (AMD EPYC).", "Our DFT code, r²SCAN relaxation, 2 runs (10 atoms): 14 s (192 k-points, 5 steps) and 16 s (484 k-points, 4 steps) on 16 vCPUs (AMD EPYC).", "Our DFT code, r²SCAN single point with band energies (10 atoms, 225 k-points, bands at 111 k-points): 15 s on 16 vCPUs (AMD EPYC).", "Our DFT code, r²SCAN single point with density of states (10 atoms, 144 k-points, 1,152-point k-mesh for the density of states): 15 s on 16 vCPUs (AMD EPYC).", "Our DFT code, r²SCAN+SOC single point with density of states (10 atoms, 144 k-points, 1,152-point k-mesh for the density of states): 35 s on 16 vCPUs (AMD EPYC).", "Together these used 54 vCPU-minutes."]}}